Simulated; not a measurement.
{"formula": "Ba5Sr4", "space_group": "I4/mmm", "property": "orbital make-up of the electronic states", "method": {"name": "r²SCAN, with Löwdin's projections of the states", "program": "our DFT code", "known_error": "In our tests on 61 crystals, our DFT code and VASP agreed within 0.05 eV on a centre and 1 point on a share nine times in ten, but another choice of orbitals often changes a share by 10 to 60% of itself, and typically moves a centre by 0.1 eV, or by 0.3 for an early metal's d and 0.7 for a metal's p."}, "notes": ["Our DFT code projects the states on free atoms' orbitals, made orthogonal by Löwdin's method, and our own script averages over energy, so counts and shares are approximate."], "caution": "The crystal's structure or ground state is in some doubt; see the notes after the results.", "structure": {"cell": {"a": 14.831, "c": 5.094}, "sites": [["Ba", "2a", 0, 0, 0], ["Ba", "8h", 0.3325, 0.3325, 0], ["Sr", "8i", 0.3397, 0, 0]], "relaxed_in": "r²SCAN", "starting_structure": "a calculated one from the Alexandria database"}, "values": {"filled_shells": null, "shares_at_the_fermi_level_percent": null}, "ground_state": {"method": "r²SCAN", "program": "our DFT code", "energy_above_hull_meV_per_atom": 2, "magnetic_order": "ferromagnetic", "kind_of_order_is_decided_in_this_method": false}, "notes_on_the_results": {"notes": ["A run for this analysis departs from the ground state's: the energy differs by over 25 meV per atom and a moment differs by 0.30 μB. So one of the two isn't converged, or they are in different states. For that reason its figures, which follow, don't count as the crystal's values. Filled states per atom, of the shells that this analysis covers, with their centre, and in brackets their mean energies around the 10% and the 90% mark: Ba 5p, 6.0 electrons at −14.72 eV (−14.89 to −14.57). Energies are from the Fermi level, and states are counted down to −17 eV. A shell may have gaps between its marks, and a little weight in a distant band can pull either one far out.", "A run for this analysis departs from the ground state's: the energy differs by over 25 meV per atom and a moment differs by 0.30 μB. So one of the two isn't converged, or they are in different states. For that reason its figures, which follow, don't count as the crystal's values. States at the Fermi level, per eV and per atom of each element: Ba 5d 0.674 and Sr 4d 0.650. So the states there are 50% Ba 5d, 38% Sr 4d and 12% in other orbitals. The d shells of Ba and Sr are wide enough to take in part of their neighbours' states, so their shares can be too high. All the states, of both spins, per eV and atom: 0.755 at the Fermi level. Below it they average 1.253 over 0.3 eV and 1.003 over 1.5 eV, and above it 1.596 and 2.009. Averaged over about 0.1 eV, the curve that gives those means has 1.299 at its own Fermi level, so the figures at the Fermi level depend much on how the states are smeared and sampled. Within 1.5 eV of the Fermi level, and averaged over about 0.1 eV, that density is highest (2.72) at +0.65 eV. It is lowest (0.51) at the lower end of that range.", "The remaining notes are on the crystal's structure and ground state.", "The magnetic order is undecided, since the runs disagree on how the lowest states rank. DFT often gives a metal weak moments that the real one lacks, so this one's may not be real."]}, "run_times": {"this_property": ["Our DFT code, r²SCAN single point with density of states, 4 runs (9 atoms, 14×14×14 k-mesh for the density of states, spin-polarised): from 5.3 min (8×8×8 k-mesh) to 7.0 min (11×11×11 k-mesh) on 16 vCPUs (AMD EPYC), summing to 24 min.", "Of these, the runs added for the analysis of the shells (methods run: r²SCAN) used 3.2 vCPU-hours.", "Of these, the runs added for the analysis of the Fermi level (methods run: r²SCAN) used 3.3 vCPU-hours.", "A calculation may also rest on runs that weren't added for it."]}}